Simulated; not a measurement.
{"formula": "ZnAs", "space_group": "Pbca", "property": "point defect", "of": {"defect": "Te on As's site"}, "method": {"name": "HSE06 supercell at one k-point, with the atoms held where r²SCAN left them after a search in PBEsol, and corrected for its size", "program": "VASP 6.6.1, with our DFT code for the band gap and the permittivities, our DFT code for the step to the valence-band top, and pydefect 0.10.1 for the correction", "known_error": "Twenty donors' levels were 0.13 eV from measured ones on average, but the eight deeper than 0.1 eV were 0.3 off and the worst 1.2. Any check of this hybrid's levels against measurement, here or in the notes, used r²SCAN's step from the supercell's highest filled level to the valence-band top. None was repeated with the hybrid's own step, which is used here. That step is calculated in our DFT code, and is taken to be the same in VASP."}, "notes": ["Charges from +1 to −1 were calculated, in a supercell of 64 atoms whose images lie 11.4 Å apart. There, at one mean-value k-point, away from Γ, VASP relaxed eleven defect structures with PBEsol, and then, with r²SCAN, the best at each charge that the defect held. A relaxation stops, often at its first step in the second functional, once it is predicted to gain under 4 meV more in the first or 8 meV in the second, and that gain is counted. One that runs out of steps may have up to 50 meV left. The size correction (after Kumagai and Oba) uses a static permittivity of 21 to 25 by axis.", "Only the nearest neighbours are listed, so longer bonds may be left out."], "caution": "Some of these results are doubtful; see the notes after them.", "structure": {"cell": {"a": 5.676, "b": 7.24, "c": 7.563}, "sites": [["Zn", "8c", 0.0361, 0.1149, 0.1333], ["As", "8c", 0.1367, 0.5738, 0.8991]], "relaxed_in": "r²SCAN", "starting_structure": "a measured one from the Crystallography Open Database"}, "values": {"host_band_gap_eV": 0.9, "stable_charges": [1, -1], "further_charges_may_be_stable": true, "transition_levels": [{"charges": "+1/-1", "above_valence_band_eV": 0.84, "below_conduction_band_eV": 0.06}]}, "ground_state": {"method": "r²SCAN", "program": "our DFT code", "energy_above_hull_meV_per_atom": 23, "magnetic_order": "none"}, "notes_on_the_results": {"notes": ["VASP then ran HSE06 on two of the defect's structures and on the perfect cell, with the atoms held. Those are the states that were stable in r²SCAN or might become so, and the hybrid hasn't tested any other charge. The valence-band top is the perfect cell's highest level, moved by HSE06's own step from its k-point to the true top, and the gap of 0.9 eV is HSE06's by our DFT code. The step from the perfect cell's highest filled level to the valence-band top is 0.58 eV, by two HSE06 runs in our DFT code on r²SCAN's structures: the perfect supercell at its one k-point, and the crystal's own cell on a k-mesh. Having only one k-point shifts that level, usually downwards through the exact exchange, and counting the step from it cancels that error.", "As the Fermi level rises through the gap, the defect's charge goes from +1 to −1. (+1/−1) lies 0.84 eV above the valence-band top and 0.06 eV below the conduction-band bottom. It takes more than one electron at once, but there the charge 0 lies 0.05 eV higher by a hydrogen-like estimate, so near that a negative U isn't shown.", "Counting from the valence-band top, the study from r²SCAN's energies, in the same gap, has (+1/−1) at 0.80 eV.", "At a charge of +1, it has 1 As at 2.61 Å and 4 Zn at 2.69 to 2.86 Å, where As had 1 As at 2.43 Å and 4 Zn at 2.47 to 2.66 Å. At a charge of −1, it has 5 Zn at 2.61 to 2.88 Å, where As had 1 As at 2.43 Å and 4 Zn at 2.47 to 2.66 Å (of which 1 As is now 3.33 Å away), and lies 0.4 Å off the site.", "The level (+1/−1) lies so near the conduction-band bottom that the charge −1 may not be stable.", "The remaining notes are on the crystal's structure and ground state.", "At its size, the gap in r²SCAN is typically 20 to 40% too narrow, by our tests, and can be under half the real one."]}, "run_times": {"this_property": ["Our DFT code, r²SCAN single point (16 atoms, 36 k-points): 6 s on 4 vCPUs (Intel Xeon 6975P-C).", "Our DFT code, HSE06 single point with band energies (16 atoms, 54 k-points, bands at 7 k-points): 4.7 min on 16 vCPUs (AMD EPYC).", "Our DFT code, r²SCAN single point with band energies (16 atoms, 64 k-points, bands at 4 k-points): 10 s on 4 vCPUs (Intel Xeon 6975P-C).", "Our DFT code, r²SCAN DFPT Γ-point phonons, permittivity and Born charges with their ground state (16 atoms, 72 k-points, 336-point k-mesh for the density and further k-points of its own for the field's response): 9 s on one H100 GPU.", "pydefect, finite-size charge corrections, 13 runs: 2 to 3 s each on 4 vCPUs (AMD EPYC), summing to 33 s.", "Our DFT code, HSE06 single point of the perfect supercell for the step to the valence-band top (64 atoms, 1 k-point): 13 s on 16 vCPUs (Intel Xeon).", "Our DFT code, HSE06 single point with band edges for the step to the valence-band top (16 atoms, 80 k-points): 18 s on 16 vCPUs (Intel Xeon).", "Its runs, timed or not, include those on the perfect crystal, and the semilocal search for the defect's structures."]}}